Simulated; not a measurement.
{"material": "amorphous SiO₂/largely crystalline HfO₂ with an oxide layer of 50% Be and 50% Mg", "family": "dipole layers between amorphous silica and largely crystalline hafnia", "design": {"dopant": "Mg", "codopant": "Be", "share": 50}, "added_cations_1e14_per_cm2": {"Be": 3.63, "Mg": 3.63}, "method": "Learned potentials made this structure. NEP89 quenched the two films, and PET-MAD relaxed them, and then, with every mass set to 25 u, melted the middle of the stack at 5000 K, held it at 3200 K for 4.5 ps, cooled it to 1400 K in 9 ps and then to 100 K, and relaxed it. r²SCAN at 500 eV (PAW, Γ point, dipole correction) then relaxed it for up to 12 steps, towards 0.12 eV/Å. Atoms tagged 0 stayed where the potentials put them, and those tagged 2 moved as one body. The undoped stacks' and crystalline oxides' values were calculated beforehand in the DFT code, with the same PAW files. A threshold shift is the vacuum step of a blank, which is the same stack with a layer of HfO₂, less this stack's.", "check_against_measurements": "This method missed its check: for six elements, differences between mean shifts were 0.32 V off, where 0.25 was allowed and predicting no change gives 0.44. That supports a large change's direction, and not its size. The other quantities are unchecked. No measured shift was compared for Be.", "limits": "There is no silicon channel, gate metal or fixed charge, and the layer was put at the interface by hand. The potentials have no explicit long-range electrostatics. PET-MAD's energies favour large dipoles more than r²SCAN's do, so it probably exaggerates differences between layers. The slab's free faces can set its gap. The melt's height is fixed by an assumed volume for each oxide, which the added thickness mostly repeats.", "note": "This is one small glass. Its step scatters from glass to glass by 0.6 to 1.2 V, depending on the layer, so only the mean of many is a prediction. A state's shares are as the DFT code divides it among the atoms, and another division would give other shares.", "zero_of_the_shifts": "The blank only adds HfO₂ to HfO₂, which should shift nothing, yet its vacuum step lies 0.26 ± 0.05 V from that of the stack with no layer, for an unknown cause. So the zero of these shifts is unsure by about that much, and those from the blank were mostly more negative than the measured ones. This layer's mean shift is negative from the blank and positive from the stack with no layer, so the calculation doesn't show which way it moves a threshold.", "threshold_shift_of_all_cells_V": {"mean": -0.134, "standard_error": 0.073, "cells": 125, "mean_from_the_stack_with_no_layer": 0.137}, "r2SCAN": {"vacuum_step_hafnia_less_silica_eV": 0.976, "slab_gap_eV": 4.074, "highest_filled_state_shares": {"Si": 0.0, "O": 0.95, "Hf": 0.05, "Mg": 0.0, "Be": 0.0}, "lowest_empty_state_shares": {"Si": 0.23, "O": 0.65, "Hf": 0.05, "Mg": 0.04, "Be": 0.02}, "threshold_shift_V": -1.372, "largest_force_left_eV_per_angstrom": 0.335, "dopants": {"Be": {"effective_coordination_number": 3.52, "oxygen_bond_angstrom": 1.618, "share_of_its_oxygens_on_Si": 0.57, "share_of_its_oxygens_on_Hf": 0.5}, "Mg": {"effective_coordination_number": 4.05, "oxygen_bond_angstrom": 2.026, "share_of_its_oxygens_on_Si": 0.81, "share_of_its_oxygens_on_Hf": 0.44}}, "Si_O_Si_bridges": 39, "oxygens_on_one_Si": 18, "O_O_bonds": 0}, "structure_from_the_learned_potentials": {"cell_angstrom": [10.5, 10.5, 29.0], "elements": "Si O O Si Si Si Si O O Si Si O Si O O O O O O Si O O Si O O O O Si O Si O Si O O O O O O Si O O O Si O Si O Si Si O Si O Si Si O O Si O O O O O O O Si O Si O O O O O O O O O O Hf O O O O O O Hf Hf O Hf Hf Hf Hf O Hf O O Hf Hf Hf O O O O O O Hf Hf O O O O O O O Hf O O Hf O O O O O Hf O Hf O O O O O O O Hf O Hf O Hf Hf O O O Hf O Hf Hf O O Mg Mg Be O O Mg O Be Mg Be O O Be O", "tags": "1110011111001010100011011001101010001010101110000111001010011011011101011112112112111111121112112111212211211121221112212111221212211211211122111111111111111111", "positions_angstrom": [[2.92, 2.613, 15.049], [2.196, 6.457, 10.681], [4.074, 1.457, 15.058], [3.596, 3.694, 6.761], [5.059, 10.08, 8.581], [9.089, 4.63, 14.621], [4.663, 4.399, 13.5], [6.906, 6.198, 11.951], [1.483, 3.54, 19.02], [0.182, 10.314, 14.227], [6.963, 6.134, 8.348], [6.933, 4.547, 8.639], [6.857, 6.157, 13.567], [4.485, 0.013, 5.37], [3.832, 4.617, 10.602], [4.47, 0.942, 7.884], [10.451, 2.364, 11.281], [0.477, 1.61, 8.028], [4.698, 9.013, 7.433], [1.615, 8.083, 7.22], [1.831, 6.808, 13.767], [10.237, 6.024, 9.483], [4.222, 6.594, 6.714], [0.299, 4.933, 11.792], [8.422, 3.906, 10.699], [10.227, 4.294, 7.37], [6.672, 10.283, 8.747], [9.761, 0.871, 11.334], [4.754, 3.047, 12.642], [5.058, 1.201, 6.367], [9.019, 3.649, 13.203], [3.952, 9.093, 5.969], [10.027, 0.087, 9.911], [4.401, 7.62, 5.433], [2.312, 8.982, 6.01], [0.42, 6.954, 7.147], [8.89, 10.037, 18.844], [8.428, 6.353, 7.646], [3.091, 3.632, 9.632], [5.656, 6.439, 7.456], [6.78, 8.812, 11.673], [4.059, 3.789, 8.308], [4.765, 2.16, 11.301], [3.445, 2.165, 10.369], [7.347, 3.326, 9.606], [4.502, 2.638, 5.917], [7.608, 0.792, 7.848], [0.862, 3.185, 7.845], [8.03, 2.126, 8.72], [6.302, 7.435, 11.092], [1.626, 0.24, 14.732], [0.642, 6.26, 10.783], [9.959, 5.845, 7.886], [2.048, 3.235, 6.744], [8.175, 1.14, 11.57], [10.395, 0.1, 8.281], [6.833, 7.135, 9.594], [1.39, 3.783, 9.271], [3.802, 5.15, 6.112], [4.426, 9.68, 9.986], [3.908, 4.031, 14.875], [8.996, 0.065, 7.419], [8.336, 6.016, 14.188], [1.264, 8.028, 12.778], [0.916, 9.347, 8.02], [9.708, 3.718, 11.682], [6.12, 2.621, 10.451], [5.24, 0.756, 12.032], [6.688, 1.162, 6.532], [0.167, 7.548, 11.673], [2.917, 7.122, 7.628], [0.353, 8.654, 14.008], [3.534, 0.13, 19.464], [4.027, 5.342, 18.874], [9.48, 0.086, 15.291], [6.749, 0.342, 23.63], [0.886, 7.04, 15.709], [6.97, 1.417, 14.374], [8.679, 6.118, 21.99], [1.831, 8.573, 16.408], [2.723, 2.939, 16.676], [9.943, 4.078, 21.248], [4.965, 6.22, 16.193], [7.373, 3.142, 17.488], [2.566, 9.112, 18.388], [9.351, 2.608, 18.578], [4.177, 1.43, 17.732], [5.18, 7.12, 19.093], [0.125, 2.419, 20.227], [5.276, 5.918, 22.499], [8.989, 7.452, 19.744], [5.58, 2.424, 20.755], [5.886, 7.308, 14.109], [3.589, 9.51, 22.458], [6.928, 10.394, 18.844], [10.352, 6.02, 20.638], [7.615, 7.696, 21.283], [4.036, 2.63, 19.418], [8.395, 3.895, 15.842], [6.237, 4.641, 13.805], [6.661, 4.92, 23.473], [10.172, 5.413, 18.542], [0.381, 7.619, 21.754], [5.509, 9.961, 22.439], [5.538, 8.22, 16.096], [6.388, 8.637, 19.848], [7.423, 2.785, 21.54], [6.137, 6.228, 20.7], [5.489, 10.434, 17.443], [3.568, 7.88, 20.082], [2.001, 2.581, 21.374], [6.816, 7.665, 17.576], [2.753, 0.653, 21.202], [6.074, 7.989, 22.61], [9.603, 7.18, 16.427], [8.54, 6.585, 17.958], [4.169, 8.15, 17.637], [6.394, 0.374, 20.822], [4.635, 4.205, 21.476], [7.901, 1.09, 16.931], [3.522, 6.65, 23.001], [2.941, 4.178, 20.355], [4.068, 9.179, 14.825], [9.896, 0.898, 17.432], [8.558, 9.376, 21.901], [9.902, 0.91, 21.345], [1.982, 5.538, 16.652], [8.914, 2.505, 23.579], [0.921, 8.363, 19.154], [1.85, 5.744, 20.967], [4.469, 1.396, 22.026], [0.671, 4.024, 17.302], [1.901, 2.939, 13.894], [8.191, 1.034, 22.46], [0.709, 0.663, 19.131], [10.243, 9.429, 20.451], [8.315, 4.161, 22.674], [5.376, 3.179, 17.024], [2.791, 0.182, 17.045], [6.533, 1.95, 18.984], [2.472, 7.777, 21.757], [1.468, 9.708, 21.506], [5.353, 0.269, 14.138], [4.019, 4.757, 16.941], [4.622, 7.356, 11.193], [6.708, 9.671, 15.194], [7.381, 2.493, 12.905], [3.931, 7.546, 13.522], [3.597, 5.975, 11.209], [10.367, 0.184, 12.657], [0.228, 2.345, 16.419], [1.609, 4.8, 13.506], [7.39, 4.98, 18.224], [3.736, 8.676, 10.978], [6.747, 10.49, 10.932], [7.797, 0.418, 15.414], [0.13, 4.996, 14.922], [3.803, 5.596, 12.872], [2.546, 9.885, 15.673], [2.642, 8.704, 12.194]]}, "structure_after_r2SCAN": {"cell_angstrom": [10.5, 10.5, 29.0], "elements": "Si O O Si Si Si Si O O Si Si O Si O O O O O O Si O O Si O O O O Si O Si O Si O O O O O O Si O O O Si O Si O Si Si O Si O Si Si O O Si O O O O O O O Si O Si O O O O O O O O O O Hf O O O O O O Hf Hf O Hf Hf Hf Hf O Hf O O Hf Hf Hf O O O O O O Hf Hf O O O O O O O Hf O O Hf O O O O O Hf O Hf O O O O O O O Hf O Hf O Hf Hf O O O Hf O Hf Hf O O Mg Mg Be O O Mg O Be Mg Be O O Be O", "tags": "1110011111001010100011011001101010001010101110000111001010011011011101011112112112111111121112112111212211211121221112212111221212211211211122111111111111111111", "positions_angstrom": [[2.841, 2.767, 14.935], [2.149, 6.445, 10.702], [4.008, 1.632, 15.009], [3.596, 3.694, 6.761], [5.059, 10.08, 8.581], [9.132, 4.794, 14.534], [4.744, 4.566, 13.474], [6.776, 6.225, 11.927], [1.465, 3.82, 18.893], [0.111, 10.397, 14.181], [6.963, 6.134, 8.348], [6.933, 4.547, 8.639], [6.89, 6.328, 13.54], [4.485, 0.013, 5.37], [3.861, 4.706, 10.548], [4.47, 0.942, 7.884], [10.368, 2.414, 11.224], [0.477, 1.61, 8.028], [4.698, 9.013, 7.433], [1.615, 8.083, 7.22], [1.844, 6.923, 13.717], [10.214, 6.038, 9.474], [4.222, 6.594, 6.714], [0.216, 4.98, 11.766], [8.295, 3.902, 10.756], [10.227, 4.294, 7.37], [6.672, 10.283, 8.747], [9.685, 0.919, 11.294], [5.112, 3.279, 12.537], [5.058, 1.201, 6.367], [8.978, 3.704, 13.211], [3.952, 9.093, 5.969], [10.001, 0.106, 9.896], [4.401, 7.62, 5.433], [2.312, 8.982, 6.01], [0.42, 6.954, 7.147], [8.846, 10.345, 18.796], [8.428, 6.353, 7.646], [3.084, 3.688, 9.643], [5.656, 6.439, 7.456], [6.739, 8.849, 11.601], [4.059, 3.789, 8.308], [4.769, 2.258, 11.305], [3.386, 2.265, 10.473], [7.307, 3.306, 9.588], [4.502, 2.638, 5.917], [7.608, 0.792, 7.848], [0.862, 3.185, 7.845], [8.03, 2.126, 8.72], [6.244, 7.474, 11.032], [1.568, 0.334, 14.626], [0.595, 6.303, 10.786], [9.959, 5.845, 7.886], [2.048, 3.235, 6.744], [8.101, 1.189, 11.533], [10.395, 0.1, 8.281], [6.861, 7.149, 9.57], [1.39, 3.783, 9.271], [3.802, 5.15, 6.112], [4.428, 9.779, 10.001], [3.828, 4.154, 14.73], [8.996, 0.065, 7.419], [8.423, 6.162, 13.994], [1.257, 8.129, 12.725], [0.916, 9.347, 8.02], [9.64, 3.757, 11.684], [6.041, 2.526, 10.278], [5.173, 0.87, 12.091], [6.688, 1.162, 6.532], [0.142, 7.615, 11.641], [2.917, 7.122, 7.628], [0.315, 8.736, 13.954], [3.41, 0.415, 19.364], [3.993, 5.648, 18.704], [9.427, 0.194, 15.254], [6.696, 0.67, 23.544], [0.82, 7.193, 15.637], [6.946, 1.567, 14.363], [8.626, 6.446, 21.904], [1.798, 8.706, 16.348], [2.634, 3.174, 16.541], [9.89, 4.406, 21.163], [4.375, 6.56, 15.695], [7.226, 3.404, 17.378], [2.52, 9.33, 18.313], [9.445, 2.942, 18.408], [3.978, 1.712, 17.654], [5.142, 7.422, 19.059], [0.101, 2.75, 20.167], [5.224, 6.246, 22.414], [8.91, 7.732, 19.645], [5.529, 2.777, 20.686], [6.01, 7.545, 14.068], [3.536, 9.838, 22.372], [6.901, 10.8, 18.779], [10.293, 6.339, 20.574], [7.562, 8.024, 21.198], [3.994, 2.914, 19.347], [8.525, 4.21, 15.884], [6.23, 4.895, 14.019], [6.608, 5.248, 23.388], [10.099, 5.664, 18.539], [0.328, 7.947, 21.668], [5.456, 10.289, 22.354], [5.486, 8.336, 16.009], [6.392, 8.954, 19.663], [7.37, 3.113, 21.454], [6.098, 6.547, 20.621], [5.414, 10.901, 17.445], [3.51, 8.188, 19.996], [1.948, 2.909, 21.289], [6.625, 7.55, 17.444], [2.7, 0.981, 21.116], [6.022, 8.317, 22.524], [9.524, 7.284, 16.327], [8.502, 6.753, 17.92], [4.187, 8.441, 17.56], [6.341, 0.702, 20.737], [4.582, 4.533, 21.391], [7.879, 1.354, 16.885], [3.47, 6.978, 22.916], [2.886, 4.508, 20.232], [4.025, 9.353, 14.78], [9.888, 1.14, 17.384], [8.505, 9.704, 21.815], [9.849, 1.238, 21.259], [1.805, 5.717, 16.664], [8.861, 2.833, 23.493], [0.85, 8.661, 19.078], [1.797, 6.072, 20.881], [4.416, 1.724, 21.94], [0.436, 4.173, 17.234], [1.881, 3.031, 13.714], [8.138, 1.362, 22.374], [0.665, 0.989, 19.071], [10.193, 9.746, 20.405], [8.262, 4.489, 22.589], [5.261, 3.517, 16.947], [2.66, 0.385, 16.953], [6.644, 2.356, 18.99], [2.42, 8.105, 21.672], [1.415, 10.036, 21.42], [5.309, 0.423, 14.186], [3.795, 5.058, 16.774], [4.58, 7.416, 11.013], [6.656, 9.863, 15.298], [7.31, 2.597, 12.86], [3.856, 7.518, 13.769], [3.609, 6.067, 11.163], [10.291, 0.239, 12.609], [0.236, 2.481, 16.263], [1.651, 4.916, 13.41], [7.39, 5.14, 18.234], [3.73, 8.756, 10.985], [6.639, 10.554, 10.945], [7.765, 0.598, 15.415], [0.182, 5.138, 14.772], [3.879, 5.726, 12.791], [2.472, 10.03, 15.609], [2.612, 8.804, 12.124]]}, "run_times": ["melt and quench of 2 cells with the learned potential PET-MAD, 64 runs (160 atoms): 2,148 to 7,943 s each on 4 vCPUs (AMD EPYC, Intel Xeon).", "r²SCAN relaxation, 126 runs (160 atoms): 101 to 791 s each on 16 vCPUs (AMD EPYC, Intel Xeon).", "HSE06 single point, 4 runs (160 atoms): 426 to 880 s each on 16 vCPUs (AMD EPYC, Intel Xeon)."]}